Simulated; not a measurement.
{"formula": "NaMg3(HAsO4)2(AsO4)", "space_group": "C2/c", "property": "band gap under pressure", "method": {"name": "r²SCAN, from cells of slightly less and more volume with the shape and atoms relaxed, at 0 K", "program": "dft", "known_error": "In our tests of r²SCAN on nine mostly stiff crystals without moments, the gap's dE/d ln V was on average 1.0 eV from the measured one and its dE/dP 7 meV per GPa, though a soft crystal's error per GPa can be many times that."}, "notes": ["The remaining notes are on the crystal's structure and ground state.", "The gap in r²SCAN is typically 20 to 30% too narrow, by our tests."], "values": {"gap_slope_with_pressure_meV_per_GPa": 51.2, "gap_slope_with_log_volume_eV": -5.03, "least_direct_gap_slope_with_log_volume_eV": -5.37, "hydrostatic_bulk_modulus_GPa": 98.2}, "structure": {"cell": {"a": 11.958, "b": 12.318, "c": 6.752, "beta": 112.6}, "sites": [["Na", "4e", 0, 0.0275, 0.25], ["Mg", "4e", 0, 0.7233, 0.25], ["Mg", "8f", 0.2079, 0.1609, 0.6184], ["H", "8f", 0.1131, 0.5082, 0.305], ["As", "4e", 0, 0.3134, 0.25], ["As", "8f", 0.218, 0.1149, 0.1113], ["O", "8f", 0.0346, 0.2351, 0.4733], ["O", "8f", 0.1172, 0.3958, 0.2714], ["O", "8f", 0.1292, 0.4071, 0.8343], ["O", "8f", 0.1477, 0.0045, 0.5917], ["O", "8f", 0.155, 0.1789, 0.8744], ["O", "8f", 0.2124, 0.1862, 0.3175]], "relaxed_in": "r²SCAN", "starting_structure": "a calculated one from the Materials Cloud three-dimensional crystals database, as copied in the data set Massive Atomic Diversity"}, "ground_state": {"method": "r²SCAN", "program": "dft", "energy_above_hull_meV_per_atom": 0, "band_gap_eV": 4.49, "magnetic_order": "none"}, "notes_on_the_results": {"notes": ["With 2% less and more volume (steps of 0.02 in ln V), and the shape and atoms relaxed, the pressure changes by +2.06 and −1.87 GPa, which is a bulk modulus of 98.2 GPa. Each 1% of volume changes a by 0.41%, b by 0.33% and c by 0.30%, and the angles too.", "The r²SCAN gap changes by +101 meV when squeezed and by −100 meV when stretched, so dE/d ln V is −5.03 eV and dE/dP is 51.2 meV per GPa.", "The least direct gap changes by +108 meV when squeezed and by −106 meV when stretched, so its dE/d ln V is −5.37 eV and its dE/dP is 54.7 meV per GPa."]}, "run_times": {"this_property": ["r²SCAN relaxation in a fixed cell, 9 runs (42 atoms, 90 k-points): from 41 s (7 steps) to 2.8 min (6 steps) on 16 vCPUs, summing to 13 min.", "r²SCAN single point with band energies, 3 runs (42 atoms, 24 k-points, bands at 51 k-points): 28 to 36 s each on 16 vCPUs (Intel Xeon), summing to 96 s.", "Together these used 4.0 vCPU-hours."]}}